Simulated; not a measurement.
{"series": "Guests on Se's site in GeSe (Pnma)", "what_changes": "the guest", "about": "These values are gathered from the members' own records, and the series may have further members that aren't given here. A pair of members is compared in the methods that have both. The methods disagree on it if two put it in opposite orders, each by more than any stated margin, and it's otherwise too close to tell if one is within that margin. Signs are counted likewise. A percentage is null where the mean size is within the margin. Agreement between methods doesn't show that they're right.", "quantities": [{"quantity": "the donor level, at which it stops being positive, in eV below the conduction-band bottom", "methods_and_checks": ["Each member is one guest atom in a supercell at one k-point, corrected for the cell's size, and usually by a larger cell in r²SCAN, which in narrow gaps has four. With VASP its structures were searched for in PBEsol and relaxed in r²SCAN, with rVV10 where that is named. The hybrids HSE06 and DD-RSH-CAM, in our DFT code, start mainly from those and from each other's, and r²SCAN's levels are set against HSE06's band edges, so the three aren't independent. Spin–orbit coupling is left out. Where an element has several sites, members may be on different ones. A value that isn't settled is left out, and the members' own records have further doubts. On 104 measured levels r²SCAN was 14% of the gap off on average, which passed our mark. It missed on 3d metals on a site and in Ge. On 105 measured levels HSE06 was 13% of the gap off on average, which passed our mark. It missed on 3d metals on a site, on interstitials and in Ge. On 98 measured levels DD-RSH-CAM was 16% of the gap off on average, which passed our mark. It missed on 3d metals on a site, on interstitials, in Ge, on single acceptors, on interstitial hydrogen and on 3d metals. The tests of the method as it's run here weren't blind: the calculation, and our rules for which values count, were refined after results on those cases had been seen, though nothing was fitted to them. In earlier blind tests against measurement, all three passed our mark on hydrogen and missed it on single donors, and r²SCAN passed it on 3d metals and missed it on single acceptors. A level in the gap is never negative, so the tally of signs says nothing here."], "members": [{"member": "H", "note": "It is (+1/−1) in each method.", "r²SCAN+rVV10": 0.63, "HSE06": 0.57, "DD-RSH-CAM": 0.51}, {"member": "C", "note": "None is counted, though there may be one, in each method."}, {"member": "N", "note": "None was found in r²SCAN+rVV10. It has no larger supercell.", "HSE06": 1.24, "DD-RSH-CAM": 1.2}, {"member": "O", "note": "None was found in HSE06 and DD-RSH-CAM. None is counted, though there may be one, in r²SCAN+rVV10."}, {"member": "F", "note": "It is (+1/−1) in each method.", "r²SCAN+rVV10": 0.53, "HSE06": 0.44, "DD-RSH-CAM": 0.41}, {"member": "Si", "note": "It is (+2/0) in each method.", "r²SCAN+rVV10": 1.15, "HSE06": 1.07, "DD-RSH-CAM": 1.0}, {"member": "P", "note": "None was found in each method."}, {"member": "S", "note": "None was found in each method."}, {"member": "Cl", "note": "It is (+1/−1) in each method.", "r²SCAN+rVV10": 0.15, "HSE06": 0.09, "DD-RSH-CAM": 0.06}, {"member": "As", "note": "A spread carrier makes it less sure in HSE06. None was found in r²SCAN+rVV10 and DD-RSH-CAM.", "HSE06": 1.36}, {"member": "Br", "note": "It is (+1/−1) in each method.", "r²SCAN+rVV10": 0.12, "HSE06": 0.07, "DD-RSH-CAM": 0.04}, {"member": "Sn", "note": "It is (+2/0) in each method.", "r²SCAN+rVV10": 1.11, "HSE06": 1.04, "DD-RSH-CAM": 0.98}, {"member": "Sb", "note": "A spread carrier makes it less sure in HSE06 and DD-RSH-CAM.", "r²SCAN+rVV10": 1.31, "HSE06": 1.36, "DD-RSH-CAM": 1.28}, {"member": "Te", "note": "None was found in each method."}, {"member": "I", "note": "None is counted, though there may be one, in r²SCAN+rVV10. It isn't settled in HSE06 and DD-RSH-CAM."}, {"member": "Bi", "note": "It is (+1/−1) in r²SCAN+rVV10. A spread carrier makes it less sure in DD-RSH-CAM.", "r²SCAN+rVV10": 1.08, "HSE06": 1.13, "DD-RSH-CAM": 1.05}], "agreement": {"margin": 0.05, "all methods": {"on_each_member's_sign": {"agree": 8, "disagree": 0, "too_close_to_tell": 1}, "on_each_pair's_order": {"agree": 32, "disagree": 1, "too_close_to_tell": 3}}, "DD-RSH-CAM against HSE06": {"on_each_member's_sign": {"agree": 8, "disagree": 0, "too_close_to_tell": 1}, "on_each_pair's_order": {"agree": 33, "disagree": 0, "too_close_to_tell": 3}, "mean_difference": -0.0533, "mean_absolute_difference_as_percent_of_the_mean_size": 6.8, "mean_absolute_difference_in_changes_between_members_as_percent_of_their_mean_size": 4.3}, "r²SCAN+rVV10 against HSE06": {"on_each_member's_sign": {"agree": 8, "disagree": 0}, "on_each_pair's_order": {"agree": 24, "disagree": 1, "too_close_to_tell": 3}, "mean_difference": 0.0388, "mean_absolute_difference_as_percent_of_the_mean_size": 8.8, "mean_absolute_difference_in_changes_between_members_as_percent_of_their_mean_size": 10.2}}}, {"quantity": "the acceptor level, at which it turns negative, in eV above the valence-band top", "methods_and_checks": ["Each member is one guest atom in a supercell at one k-point, corrected for the cell's size, and usually by a larger cell in r²SCAN, which in narrow gaps has four. With VASP its structures were searched for in PBEsol and relaxed in r²SCAN, with rVV10 where that is named. The hybrids HSE06 and DD-RSH-CAM, in our DFT code, start mainly from those and from each other's, and r²SCAN's levels are set against HSE06's band edges, so the three aren't independent. Spin–orbit coupling is left out. Where an element has several sites, members may be on different ones. A value that isn't settled is left out, and the members' own records have further doubts. On 104 measured levels r²SCAN was 14% of the gap off on average, which passed our mark. It missed on 3d metals on a site and in Ge. On 105 measured levels HSE06 was 13% of the gap off on average, which passed our mark. It missed on 3d metals on a site, on interstitials and in Ge. On 98 measured levels DD-RSH-CAM was 16% of the gap off on average, which passed our mark. It missed on 3d metals on a site, on interstitials, in Ge, on single acceptors, on interstitial hydrogen and on 3d metals. The tests of the method as it's run here weren't blind: the calculation, and our rules for which values count, were refined after results on those cases had been seen, though nothing was fitted to them. In earlier blind tests against measurement, all three passed our mark on hydrogen and missed it on single donors, and r²SCAN passed it on 3d metals and missed it on single acceptors. A level in the gap is never negative, so the tally of signs says nothing here."], "members": [{"member": "H", "note": "It is (+1/−1) in each method.", "r²SCAN+rVV10": 0.73, "HSE06": 0.8, "DD-RSH-CAM": 0.8}, {"member": "C", "note": "It is (0/−2) in r²SCAN+rVV10. A spread carrier makes it less sure in HSE06 and DD-RSH-CAM.", "r²SCAN+rVV10": 0.24, "HSE06": 0.29, "DD-RSH-CAM": 0.18}, {"member": "N", "note": "It has no larger supercell."}, {"member": "O", "note": "It is (0/−2) in r²SCAN+rVV10. None was found in HSE06 and DD-RSH-CAM."}, {"member": "F", "note": "It is (+1/−1) in each method.", "r²SCAN+rVV10": 0.82, "HSE06": 0.93, "DD-RSH-CAM": 0.9}, {"member": "Si", "note": "It is (0/−2) in each method.", "r²SCAN+rVV10": 0.47, "HSE06": 0.57, "DD-RSH-CAM": 0.57}, {"member": "P", "note": "A hydrogen-like model gives it in r²SCAN+rVV10. A spread carrier makes it less sure in HSE06 and DD-RSH-CAM.", "r²SCAN+rVV10": 0.04, "HSE06": 0.05, "DD-RSH-CAM": 0.09}, {"member": "S", "note": "None was found in each method."}, {"member": "Cl", "note": "It is (+1/−1) in each method.", "r²SCAN+rVV10": 1.21, "HSE06": 1.28, "DD-RSH-CAM": 1.24}, {"member": "As", "note": "It is probably shallower than is given in r²SCAN+rVV10. A spread carrier makes it less sure in HSE06 and DD-RSH-CAM.", "r²SCAN+rVV10": 0.04, "HSE06": 0.18}, {"member": "Br", "note": "It is (+1/−1) in each method.", "r²SCAN+rVV10": 1.23, "HSE06": 1.3, "DD-RSH-CAM": 1.26}, {"member": "Sn", "r²SCAN+rVV10": 0.74, "HSE06": 0.84, "DD-RSH-CAM": 0.85}, {"member": "Sb", "note": "A spread carrier makes it less sure in HSE06 and DD-RSH-CAM.", "r²SCAN+rVV10": 0.16, "HSE06": 0.31, "DD-RSH-CAM": 0.33}, {"member": "Te", "note": "None was found in each method."}, {"member": "I", "note": "None is counted, though there may be one, in r²SCAN+rVV10. It isn't settled in HSE06 and DD-RSH-CAM."}, {"member": "Bi", "note": "It is (+1/−1) in r²SCAN+rVV10. A spread carrier makes it less sure in DD-RSH-CAM.", "r²SCAN+rVV10": 0.28, "HSE06": 0.42, "DD-RSH-CAM": 0.43}]}, {"quantity": "formation energy from the elements at 0 K, with the Fermi level in mid-gap, in eV", "methods_and_checks": ["The guest comes from its element at 0 K, and any atom that it replaces returns to its own, so no compound limits their chemical potentials. The Fermi level is in the middle of HSE06's gap, and each method has its own lowest charge there. The elements have r²SCAN's structures and magnetic orders in each method, but for weak moments and moves worth under 0.05 eV, and any change that r²SCAN found in a larger supercell is added in each. Unless it's noted otherwise, the r²SCAN and rev-vdW-DF2 values are VASP's, shifted by our DFT code's difference from it on single points in r²SCAN. The HSE06 value comes from the same code and supercells as its levels, with no dispersion forces. The rev-vdW-DF2 value comes from single points in VASP on r²SCAN's structures and spins, at each charge within 0.5 eV of the lowest in r²SCAN. HSE06's and rev-vdW-DF2's formation energies haven't been checked against measurements."], "members": [{"member": "H", "r²SCAN+rVV10": 2.33, "HSE06": 2.14, "rev-vdW-DF2": 2.08}, {"member": "C", "r²SCAN+rVV10": 3.19, "HSE06": 3.35, "rev-vdW-DF2": 3.26}, {"member": "N", "note": "It has no larger supercell."}, {"member": "O", "r²SCAN+rVV10": -1.22, "HSE06": -1.07, "rev-vdW-DF2": -1.3}, {"member": "F", "r²SCAN+rVV10": -1.45, "HSE06": -1.49, "rev-vdW-DF2": -1.64}, {"member": "Si", "r²SCAN+rVV10": 2.24, "HSE06": 2.34, "rev-vdW-DF2": 2.23}, {"member": "P", "r²SCAN+rVV10": 0.84, "HSE06": 0.88, "rev-vdW-DF2": 0.85}, {"member": "S", "r²SCAN+rVV10": -0.1, "HSE06": -0.05, "rev-vdW-DF2": -0.13}, {"member": "Cl", "r²SCAN+rVV10": -0.15, "HSE06": 0.02, "rev-vdW-DF2": -0.34}, {"member": "As", "r²SCAN+rVV10": 0.93, "HSE06": 0.96, "rev-vdW-DF2": 0.89}, {"member": "Br", "r²SCAN+rVV10": 0.38, "HSE06": 0.33}, {"member": "Sn", "r²SCAN+rVV10": 2.16, "HSE06": 2.17, "rev-vdW-DF2": 1.88}, {"member": "Sb", "r²SCAN+rVV10": 1.33, "HSE06": 1.35, "rev-vdW-DF2": 1.3}, {"member": "Te", "r²SCAN+rVV10": 0.53, "HSE06": 0.49, "rev-vdW-DF2": 0.5}, {"member": "I", "r²SCAN+rVV10": 0.92, "rev-vdW-DF2": 0.69}, {"member": "Bi", "r²SCAN+rVV10": 1.7, "HSE06": 1.73, "rev-vdW-DF2": 1.61}]}, {"quantity": "its charge with the Fermi level in mid-gap", "methods_and_checks": ["Each member is one guest atom in a supercell at one k-point, corrected for the cell's size, and usually by a larger cell in r²SCAN, which in narrow gaps has four. With VASP its structures were searched for in PBEsol and relaxed in r²SCAN, with rVV10 where that is named. The hybrids HSE06 and DD-RSH-CAM, in our DFT code, start mainly from those and from each other's, and r²SCAN's levels are set against HSE06's band edges, so the three aren't independent. Spin–orbit coupling is left out. Where an element has several sites, members may be on different ones. A value that isn't settled is left out, and the members' own records have further doubts. On 104 measured levels r²SCAN was 14% of the gap off on average, which passed our mark. It missed on 3d metals on a site and in Ge. On 105 measured levels HSE06 was 13% of the gap off on average, which passed our mark. It missed on 3d metals on a site, on interstitials and in Ge. On 98 measured levels DD-RSH-CAM was 16% of the gap off on average, which passed our mark. It missed on 3d metals on a site, on interstitials, in Ge, on single acceptors, on interstitial hydrogen and on 3d metals. The tests of the method as it's run here weren't blind: the calculation, and our rules for which values count, were refined after results on those cases had been seen, though nothing was fitted to them. In earlier blind tests against measurement, all three passed our mark on hydrogen and missed it on single donors, and r²SCAN passed it on 3d metals and missed it on single acceptors. In the tallies, a charge of 0 or two equal charges count as too close to tell."], "members": [{"member": "H", "r²SCAN+rVV10": 1.0, "HSE06": 1.0, "DD-RSH-CAM": 1.0}, {"member": "C", "r²SCAN+rVV10": -2.0, "HSE06": -2.0, "DD-RSH-CAM": -2.0}, {"member": "N", "note": "It has no larger supercell.", "r²SCAN+rVV10": -1.0, "HSE06": -1.0, "DD-RSH-CAM": -1.0}, {"member": "O", "r²SCAN+rVV10": 0.0, "HSE06": 0.0, "DD-RSH-CAM": 0.0}, {"member": "F", "r²SCAN+rVV10": 1.0, "HSE06": 1.0, "DD-RSH-CAM": 1.0}, {"member": "Si", "r²SCAN+rVV10": -2.0, "HSE06": -2.0, "DD-RSH-CAM": -2.0}, {"member": "P", "r²SCAN+rVV10": -1.0, "HSE06": -1.0, "DD-RSH-CAM": -1.0}, {"member": "S", "r²SCAN+rVV10": 0.0, "HSE06": 0.0, "DD-RSH-CAM": 0.0}, {"member": "Cl", "r²SCAN+rVV10": 1.0, "HSE06": 1.0, "DD-RSH-CAM": 1.0}, {"member": "As", "r²SCAN+rVV10": -1.0, "HSE06": -1.0, "DD-RSH-CAM": -1.0}, {"member": "Br", "r²SCAN+rVV10": 1.0, "HSE06": 1.0, "DD-RSH-CAM": 1.0}, {"member": "Sn", "r²SCAN+rVV10": 0.0, "HSE06": 0.0, "DD-RSH-CAM": 0.0}, {"member": "Sb", "r²SCAN+rVV10": -1.0, "HSE06": -1.0, "DD-RSH-CAM": -1.0}, {"member": "Te", "r²SCAN+rVV10": 0.0, "HSE06": 0.0, "DD-RSH-CAM": 0.0}, {"member": "I", "r²SCAN+rVV10": 1.0}, {"member": "Bi", "r²SCAN+rVV10": -1.0, "HSE06": -1.0, "DD-RSH-CAM": -1.0}], "agreement": {"all methods": {"on_each_member's_sign": {"agree": 11, "disagree": 0, "too_close_to_tell": 4}, "on_each_pair's_order": {"agree": 82, "disagree": 0, "too_close_to_tell": 23}}, "HSE06 against r²SCAN+rVV10": {"on_each_member's_sign": {"agree": 11, "disagree": 0, "too_close_to_tell": 4}, "on_each_pair's_order": {"agree": 82, "disagree": 0, "too_close_to_tell": 23}, "mean_difference": 0.0, "mean_absolute_difference_as_percent_of_the_mean_size": 0.0, "mean_absolute_difference_in_changes_between_members_as_percent_of_their_mean_size": 0.0}, "DD-RSH-CAM against r²SCAN+rVV10": {"on_each_member's_sign": {"agree": 11, "disagree": 0, "too_close_to_tell": 4}, "on_each_pair's_order": {"agree": 82, "disagree": 0, "too_close_to_tell": 23}, "mean_difference": 0.0, "mean_absolute_difference_as_percent_of_the_mean_size": 0.0, "mean_absolute_difference_in_changes_between_members_as_percent_of_their_mean_size": 0.0}}}, {"quantity": "the distance from the guest to its nearest atom at that charge, in Å", "methods_and_checks": ["It is VASP's, in the first supercell, after a search in PBEsol, and wasn't checked against measurement. Each functional relaxes from the last one's structure, and stops once it's predicted to gain under 8 meV more (16 in r²SCAN, after its first step), so distances may be a few hundredths of an Å off its own minimum, or still the last one's."], "members": [{"member": "H", "r²SCAN+rVV10": 1.77}, {"member": "C", "r²SCAN+rVV10": 2.0}, {"member": "N", "note": "It has no larger supercell.", "r²SCAN+rVV10": 1.92}, {"member": "O", "r²SCAN+rVV10": 1.98}, {"member": "F", "r²SCAN+rVV10": 2.01}, {"member": "Si", "r²SCAN+rVV10": 2.43}, {"member": "P", "r²SCAN+rVV10": 2.42}, {"member": "S", "r²SCAN+rVV10": 2.41}, {"member": "Cl", "r²SCAN+rVV10": 2.5}, {"member": "As", "r²SCAN+rVV10": 2.49}, {"member": "Br", "r²SCAN+rVV10": 2.64}, {"member": "Sn", "r²SCAN+rVV10": 2.68}, {"member": "Sb", "r²SCAN+rVV10": 2.68}, {"member": "Te", "r²SCAN+rVV10": 2.72}, {"member": "I", "r²SCAN+rVV10": 2.81}, {"member": "Bi", "r²SCAN+rVV10": 2.75}]}]}